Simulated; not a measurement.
{"formula": "AgMoF6", "space_group": "P-1", "property": "a calculation that gave no result", "of": {"calculation": "magnetocrystalline anisotropy", "settings": {"functional": "r2SCAN", "self-consistent": false}}, "method": {"name": "magnetocrystalline anisotropy, for the crystal as relaxed in r²SCAN+U (U = 2.7 eV on Mo)", "program": "dft"}, "notes": ["The remaining notes are on the crystal's structure and ground state.", "The gap in r²SCAN+U may be too narrow, but a U on Mo or W can also open a gap in a crystal that is really a metal.", "r²SCAN+U can choose the wrong magnetic order, or give one to a crystal that really has none.", "A U can give moments to a compound with one d electron that really has none, as it does the metal SrVO₃, and VO₂, whose ions really pair."], "caution": "The crystal's structure or ground state is in some doubt; see the notes after the results.", "structure": {"cell": {"a": 5.108, "b": 5.257, "c": 6.091, "alpha": 116.05, "beta": 90.23, "gamma": 118.69}, "sites": [["Ag", "1a", 0, 0, 0], ["Mo", "1f", 0.5, 0, 0.5], ["F", "2i", 0.122, 0.8403, 0.2884], ["F", "2i", 0.287, 0.8503, 0.7178], ["F", "2i", 0.4366, 0.5746, 0.2909]], "relaxed_in": "r²SCAN+U (U = 2.7 eV on Mo)", "starting_structure": "a guess, made by putting other elements into another crystal's structure, and relaxing or resizing it with learned potentials"}, "ground_state": {"method": "r²SCAN+U", "program": "dft", "energy_above_hull_meV_per_atom": 0, "magnetic_order": "ferromagnetic", "kind_of_order_is_decided_in_this_method": false}, "notes_on_the_results": {"notes": ["The anisotropy is not settled, since second variation couldn't be solved, and self-consistent runs alone aren't made for an order of so low a symmetry. The finest k-mesh has 150 points, with a smearing of 0.05 eV.", "The remaining notes are on the crystal's structure and ground state.", "The magnetic order is undecided, since the lowest states are too close to rank with confidence.", "The gap depends on the order: in r²SCAN+U and on the same k-points, another state, with opposed spins and no net moment, has a gap that is 0.24 eV wider."]}, "run_times": {"this_calculation": ["r²SCAN single point with force-theorem magnetic anisotropy, stopped by an error (8 atoms, 100 k-points, spin-polarised): 14 s on 16 vCPUs (AMD EPYC).", "r²SCAN single point, 2 runs (8 atoms, spin-polarised): 22 s (100 k-points) and 42 s (150 k-points) on 4 vCPUs (AMD EPYC).", "pymatgen, Ewald sums of magnetic dipoles: 1 s on 4 vCPUs (AMD EPYC).", "Together these used 8.1 vCPU-minutes."]}}